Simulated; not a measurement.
{"property": "formation energy and charge levels of a defect in a 2D semiconductor or insulator", "host": "monolayer PtSe₂ (1T)", "formula": "PtSe2", "defect": "Hf on a site of Pt beside O on a site of Se", "symbol": "Hf_Pt–O_Se", "series": ["Atoms on a site of Pt, beside O on a site of Se, in monolayer PtSe₂, with what is put in changing", "Monolayers with Hf on the site of a cation beside O on the site of an anion, with the host changing"], "method": "Plane-wave PAW DFT in our DFT code, on a free-standing monolayer that repeats only in its plane, with no symmetry and no vibrations. r²SCAN+rVV10 made 67 rough relaxations in a cell of 36 sites at one k-point, from different sites, remade bonds, random moves and net spins, and from the lowest neutral shapes among 120 relaxations in a learned potential. The search had no starts from the learned potential PET-MAD. In 3,051 other cases its starts gave a neutral form over 0.1 eV (4% of a typical gap) below the other first starts' in 1.0%, and such a form of another defect in 2.4%. That test covered only neutral states. r²SCAN+rVV10 relaxed the lowest few at each charge in the main cell of 75 sites at Γ, and HSE06, which has no dispersion here, relaxed the lowest few of those, and each charge's shape at the next. r²SCAN+rVV10 also tried HSE06's lowest. rev-vdW-DF2 relaxed only r²SCAN+rVV10's lowest, or failing that HSE06's. Each of these three functionals has its own lattice, which is held. Forces were brought under 0.025 eV/Å. The charges from −2 to +2 were tried. The screened hybrid is a single point on HSE06's structure. It is r²SCAN with a share of exact exchange that follows the sheet's calculated screening, from 6% at short range to 100% at long range. Spin–orbit coupling is only in the values that name it, which are single points with any moment along the normal. Each listed charge's lowest state in the main cell was tested by our DFT code's search for lower electronic states. A charged cell is corrected to a lone defect by our own form of the dielectric-slab correction (after Komsa and others, Phys. Rev. X 4, 031044), with r²SCAN+rVV10's static polarisabilities and the far atoms' potentials. VASP 6.6.1 repeated r²SCAN+rVV10's structures as single points.", "lab_check_and_known_error": "This kind missed its lab check for levels, sites and ionisation energies, and passed it for the type of doping. The levels were measured by tunnelling in Mo and W dichalcogenides on substrates, while these sheets are free, and are themselves uncertain by 0.1 to 0.35 eV. With spin–orbit shifts added, HSE06's one-electron levels missed 21 measured depths by 0.30 eV on average (14% of the gap, against a mark of 10%), mostly by being shallower, and ordered 87% of clearly different pairs rightly. Its charge transition levels missed 12 by 0.29 eV (15%), the screened hybrid's by 0.27 (14%), and both ordered only 55% rightly. HSE06 had the measured type of doping in 24 of 26 cases, and the site, shape or spin in 10 of 14, some of them measured on thicker crystals, and two hosts' ionisation energies missed by 3% on average. Before doubtful measurements were set aside those were 25 of 29, 10 of 15 and, for three hosts, 6%. No formation energy was checked against a measurement. In r²SCAN+rVV10, and mostly in Mo and W dichalcogenides, a cell about twice as large moved formation energies and levels by 0.02 eV on average (under 1% of the mean energy or gap), though a shallow carrier's can move by 0.2. In that functional VASP repeated 49 formation energies to 0.02 eV on average (0.7% of their mean size), and 99 levels to under 0.01 eV (0.3% of the gap). In 59 cases from across this kind, a search with three times the starts found an HSE06 state that was over 0.1 eV lower (4% of a typical gap) at 10 of 195 charges, by up to 0.85 eV, though at none in a Mo or W dichalcogenide.", "definitions": "A defect counts as named while its guests stay near their sites and no other atom leaves its own by most of a bond. Other defects of the same atoms, such as swaps, weren't searched in full. Charge transition levels are thermodynamic, between the lowest shapes and spins found at each charge, and include the weakly screened energy of charging a sheet in vacuum. Of the band gaps, only the screened hybrid's and G₀W₀'s have that energy too, so a level just beyond another method's edge (a negative depth) can be inside a free sheet's gap. The screened hybrid's depths can be a few tenths of an eV too large, as its gap is mostly wider than G₀W₀'s and lacks spin–orbit coupling. A substrate or a dielectric would narrow the gap, and make donors and acceptors shallower. A carrier spreads over the cell if its mean weight on the outer half of the atoms is over 60% of that on all. A charge that is only such a carrier isn't counted, and a method that doesn't hold a charge has no value for its levels. A defect that is positive at mid-gap acts as a donor, and one that is negative as an acceptor, while a neutral one may still be a deep trap. There two charges are given where a level lies within 0.1 eV, and a neutral defect's spread carrier counts as given up. The screening length is 2π times the in-plane polarisability. One-electron levels are Kohn–Sham eigenvalues above that method's valence band, aligned by the far atoms with no charge correction. They're among the ten bands on either side of the last filled one, less those that spread over the cell. Without spin or spin–orbit coupling each holds two electrons. HSE06's solid reservoirs have r²SCAN+rVV10's cells, which are scaled to its own minimum unless they hold layers, chains or molecules. In a limit that is rich in one of the host's elements, the monolayer sets the other's, and no further compound is considered. A method in which the monolayer is unstable against its elements has no such limits. Heights count from the bent sheet, and nearest atoms are in Å from the defect's middle, with z along the normal. Moments are Hirshfeld's. A small v is a vacancy.", "notes": ["HSE06 suits metals poorly, so its formation energies that rest on metallic Pt are less sure, though the levels don't rest on that. In HSE06, r²SCAN+rVV10 and rev-vdW-DF2 that metal has a cohesion of about 4.9, 6.1 and 5.9 eV an atom.", "In HSE06 the level to the charge +2 lies well inside the valence band, and isn't listed.", "In HSE06 the level to the charge -2 lies well inside the conduction band, and isn't listed."], "host_values": {"lattice_constants_Å": {"HSE06": [3.692], "r²SCAN+rVV10": [3.684], "rev-vdW-DF2": [3.719]}, "bonds_in_HSE06_Å": {"Pt–Se": [2.5]}, "band_gap_eV": {"HSE06": 1.98, "screened hybrid": 2.47, "r²SCAN+rVV10": 1.57, "rev-vdW-DF2": 1.3, "r²SCAN+rVV10 with spin–orbit coupling": 1.4, "G₀W₀ from r²SCAN, on HSE06's structure": 2.35}, "valence_band_from_the_vacuum_eV": {"HSE06": -6.13, "screened hybrid": -6.44, "r²SCAN+rVV10": -5.95, "rev-vdW-DF2": -5.86, "r²SCAN+rVV10 with spin–orbit coupling": -5.75}, "static_screening_length_in_r²SCAN+rVV10_Å": 45.9, "formation_energy_eV_per_formula_unit": {"HSE06": -1.55, "r²SCAN+rVV10": -1.06, "rev-vdW-DF2": -0.88}}, "formation_energy_when_neutral_eV": {"from hcp Hf, O₂ gas, fcc Pt and solid Se (P3_121)": {"HSE06": -3.37, "r²SCAN+rVV10": -3.96, "rev-vdW-DF2": -3.68, "r²SCAN+rVV10 in VASP": -3.99}, "on the two limits": "They are lower bounds, since a guest's own compounds with the host's elements may form first, which can raise them by several eV.", "Pt-rich, with Hf from hcp Hf and O from O₂ gas": {"HSE06": -4.14, "r²SCAN+rVV10": -4.49, "rev-vdW-DF2": -4.12}, "Se-rich, with Hf from hcp Hf and O from O₂ gas": {"HSE06": -4.92, "r²SCAN+rVV10": -5.02, "rev-vdW-DF2": -4.56}}, "energy_to_part_it_into_its_two_neutral_defects_eV": {"HSE06": 1.61, "r²SCAN+rVV10": 1.49, "rev-vdW-DF2": 1.43}, "charge_with_the_Fermi_level_at_mid_gap": {"HSE06": "0", "screened hybrid": "0", "r²SCAN+rVV10": "0", "rev-vdW-DF2": "0"}, "charges_stable_within_the_gap": {"HSE06": [0, -1], "screened hybrid": [1, 0, -1]}, "charge_transition_levels": [{"transition": "(+1/0)", "from_the_vacuum_eV": {"HSE06": -6.23, "screened hybrid": -6.21, "r²SCAN+rVV10": -6.11, "rev-vdW-DF2": -6.02, "r²SCAN+rVV10 with spin–orbit coupling": -6.03, "r²SCAN+rVV10 in VASP": -6.12}, "above_the_valence_band_eV": {"HSE06": -0.09, "screened hybrid": 0.23, "r²SCAN+rVV10": -0.16, "rev-vdW-DF2": -0.16, "r²SCAN+rVV10 with spin–orbit coupling": -0.28}, "below_the_conduction_band_eV": {"HSE06": 2.07, "screened hybrid": 2.24, "r²SCAN+rVV10": 1.73, "rev-vdW-DF2": 1.46, "r²SCAN+rVV10 with spin–orbit coupling": 1.68}}, {"transition": "(0/-1)", "from_the_vacuum_eV": {"HSE06": -4.39, "screened hybrid": -4.4, "r²SCAN+rVV10": -4.34, "rev-vdW-DF2": -4.39, "r²SCAN+rVV10 with spin–orbit coupling": -4.33, "r²SCAN+rVV10 in VASP": -4.34}, "above_the_valence_band_eV": {"HSE06": 1.74, "screened hybrid": 2.04, "r²SCAN+rVV10": 1.61, "rev-vdW-DF2": 1.47, "r²SCAN+rVV10 with spin–orbit coupling": 1.42}, "below_the_conduction_band_eV": {"HSE06": 0.24, "screened hybrid": 0.43, "r²SCAN+rVV10": -0.04, "rev-vdW-DF2": -0.17, "r²SCAN+rVV10 with spin–orbit coupling": -0.03}}], "agreement_of_the_methods": "HSE06, r²SCAN+rVV10 and rev-vdW-DF2 agree on the sign of the formation energy from the elements, and span 0.59 eV, or 15% of the largest. HSE06, screened hybrid, r²SCAN+rVV10 and rev-vdW-DF2 agree on its charge at mid-gap. From the vacuum, the 4 functionals' (+1/0) levels span 0.21 eV, or 11% of HSE06's gap. From the vacuum, the 4 functionals' (0/-1) levels span 0.06 eV, or 3% of HSE06's gap.", "states": [{"charge": 1, "method": "HSE06", "net_spin_μB": 1, "structure": "One Hf lies 0.12 Å along the normal and 0.58 Å sideways from a site of Pt, with 1 O at 1.91 Å, 5 Se at 2.59, 2.71 (×2), 2.81 and 2.98 Å and 3 Pt at 3.13, 3.31 and 3.51 Å. One O lies 0.36 Å inwards and 0.16 Å sideways from a site of Se, with 1 Hf at 1.91 Å and 2 Pt at 2.23 and 2.26 Å. The two sites are 2.50 Å apart. The Hf and the O are 1.92 Å apart.", "largest_moments_μB": ["Se 0.42", "Se 0.24", "Se 0.06"], "Bader_charges_e": ["Hf +2.23", "O -1.09"], "one_electron_levels_in_the_gap_eV": {"HSE06": ["1.87: up, empty, 55% on Se, 39% on Pt, 5% on O", "0.63: down, empty, 84% on Se, 11% on Pt", "1.88: down, empty, 55% on Se, 39% on Pt, 5% on O"], "r²SCAN+rVV10 with spin–orbit coupling": ["0.09: empty", "1.29 (×2): empty"]}, "charge_correction_eV": 0.7, "nearest_atoms": ["Hf 0.07 -0.87 0.04", "O -0.07 0.87 0.84", "Pt 1.69 1.80 -0.15", "Pt -1.90 1.79 -0.14", "Se -1.92 -2.47 1.20", "Se -0.16 -3.54 -1.24", "Se 1.91 -0.23 -1.67", "Se 1.80 -2.45 1.41", "Se -2.03 -0.29 -1.56", "Se -0.11 2.94 -1.46", "Se 1.68 3.85 1.24", "Pt 3.55 -1.38 -0.06", "Se -1.92 3.86 1.25", "Se -3.70 0.70 1.21", "Se 3.50 0.76 1.23", "Pt -3.76 -1.42 -0.10", "Pt 1.68 -4.58 0.04", "Pt -1.99 -4.66 -0.03"]}, {"charge": 0, "method": "HSE06", "net_spin_μB": 0, "structure": "One Hf lies 0.13 Å along the normal and 0.35 Å sideways from a site of Pt, with 1 O at 1.94 Å, 5 Se at 2.69 (×2), 2.73 (×2) and 2.90 Å and 4 Pt at 3.35 (×2) and 3.70 (×2) Å. One O lies 0.47 Å inwards from a site of Se, with 1 Hf at 1.94 Å and 2 Pt at 2.24 Å. The two sites are 2.50 Å apart. The Hf and the O are 1.94 Å apart.", "Bader_charges_e": ["Hf +2.29", "O -1.11"], "one_electron_levels_in_the_gap_eV": {"HSE06": ["0.09: filled, 86% on Se, 13% on Pt"], "r²SCAN+rVV10 with spin–orbit coupling": ["0.09 (×2): filled", "1.31 (×2): empty"]}, "nearest_atoms": ["Hf 0.00 -0.91 0.07", "O 0.00 0.91 0.74", "Pt -1.79 1.91 -0.16", "Pt 1.80 1.91 -0.16", "Se 0.00 -3.44 -1.37", "Se 1.92 -2.32 1.39", "Se -1.91 -2.33 1.39", "Se -1.98 -0.16 -1.59", "Se 1.99 -0.16 -1.58", "Se 0.00 3.05 -1.48", "Se -1.78 3.99 1.23", "Se 1.79 3.99 1.23", "Se 3.61 0.88 1.23", "Se -3.60 0.88 1.23", "Pt 1.84 -4.43 0.01", "Pt -1.83 -4.43 0.01", "Pt -3.67 -1.25 -0.05", "Pt 3.68 -1.25 -0.05"]}, {"charge": -1, "method": "HSE06", "net_spin_μB": 1, "structure": "One Hf lies 0.21 Å along the normal and 0.36 Å sideways from a site of Pt, with 1 O at 1.88 Å, 5 Se at 2.71 (×2), 2.72, 2.75 and 2.94 Å and 3 Pt at 3.32, 3.50 and 3.64 Å. One O lies 0.23 Å inwards and 0.51 Å sideways from a site of Se, with 1 Hf at 1.88 Å and 1 Pt at 2.11 Å. From it, that site's other neighbours are 1 Pt at 2.91 Å. The two sites are 2.50 Å apart. The Hf and the O are 1.88 Å apart.", "largest_moments_μB": ["Pt 0.40", "Se 0.36"], "Bader_charges_e": ["Hf +2.28", "O -1.11"], "one_electron_levels_in_the_gap_eV": {"HSE06": ["0.08: up, filled, 85% on Se, 13% on Pt", "0.12: up, filled, 85% on Se, 12% on Pt", "0.67: up, filled, 61% on Se, 34% on Pt", "0.11 (×2): down, filled, 85% on Se, 12% on Pt"], "r²SCAN+rVV10 with spin–orbit coupling": ["0.14 (×2): filled", "0.70: filled", "1.34: empty"]}, "charge_correction_eV": 0.78, "nearest_atoms": ["Hf -0.20 -0.82 0.19", "O 0.20 0.82 1.02", "Pt 1.58 1.97 -0.07", "Se -0.26 -3.35 -1.31", "Pt -2.18 2.05 -0.15", "Se -2.22 -2.21 1.43", "Se -2.21 -0.06 -1.46", "Se 1.74 -0.07 -1.54", "Se 1.70 -2.30 1.45", "Se 3.41 0.95 1.27", "Se -0.27 3.07 -1.35", "Se 1.51 4.08 1.28", "Pt 3.42 -1.18 -0.02", "Se -2.15 4.10 1.21", "Pt -2.12 -4.33 0.06", "Se -3.97 1.02 1.20", "Pt -3.98 -1.15 -0.03", "Pt 1.57 -4.37 0.05"]}], "lowest_neutral_shapes_of_the_search": [{"method": "r²SCAN+rVV10, roughly, in the small cell", "above_the_lowest_eV": 0.0, "net_spin_μB": 0, "structure": "One Hf lies 0.15 Å along the normal and 0.34 Å sideways from a site of Pt, with 1 O at 1.95 Å, 5 Se at 2.69 (×2), 2.71, 2.73 and 2.89 Å and 4 Pt at 3.34, 3.36, 3.67 and 3.72 Å. One O lies 0.47 Å inwards from a site of Se, with 1 Hf at 1.95 Å and 2 Pt at 2.25 Å. The two sites are 2.51 Å apart. The Hf and the O are 1.95 Å apart."}, {"method": "r²SCAN+rVV10, roughly, in the small cell", "above_the_lowest_eV": 2.48, "net_spin_μB": 0, "structure": "One Hf lies 0.07 Å along the normal and 0.59 Å sideways from a site of Pt, with 1 O at 1.96 Å, 5 Se at 2.52, 2.57, 2.66, 2.78 and 2.92 Å and 3 Pt at 3.18, 3.27 and 3.62 Å. One O lies 0.34 Å along the normal and 1.38 Å sideways from a site of Pt, with 1 Se at 1.84 Å and 1 Hf at 1.96 Å. A site of Se is empty, and around it Pt–Pt is 3.82 Å, against 3.68 Å in the perfect sheet. The two sites are 2.51 Å apart. The Hf and the O are 1.96 Å apart."}], "run_times": ["r²SCAN+rVV10 single point in our DFT code (36 atoms): 16 s on 4 vCPUs (AMD EPYC).", "r²SCAN+rVV10 rough relaxations of the search, up to eight in turn, in our DFT code, 15 runs (36 atoms): 103 to 1,603 s each on 4 vCPUs (AMD EPYC 9755).", "relaxations with a learned potential, and not DFT (36 atoms): 6 s on one shared H100.", "r²SCAN+rVV10 single point in our DFT code, 7 runs (75 atoms): 33 to 212 s each on 16 vCPUs (AMD EPYC, AMD EPYC 9755).", "r²SCAN+rVV10 relaxation in our DFT code, 8 runs (75 atoms): 130 to 355 s each on 16 vCPUs (AMD EPYC 9755).", "HSE06 single point in our DFT code (75 atoms): 195 s on 16 vCPUs (AMD EPYC).", "HSE06 relaxation in our DFT code, 15 runs (75 atoms): 14 to 31 s each on one H100.", "HSE06 search for a lower electronic state in our DFT code, 5 runs (75 atoms): 35 to 54 s each on one H100.", "r²SCAN+rVV10 search for a lower electronic state in our DFT code, 5 runs (75 atoms): 263 to 811 s each on 16 vCPUs (AMD EPYC 9755, Intel Xeon 6975P-C).", "screened hybrid single point in our DFT code (75 atoms): 23 s on one H200.", "screened hybrid single point with a search for a lower electronic state in our DFT code, 5 runs (75 atoms): 38 to 86 s each on one H100.", "rev-vdW-DF2 single point in our DFT code (75 atoms): 33 s on 16 vCPUs (AMD EPYC).", "rev-vdW-DF2 relaxation with a search for a lower electronic state in our DFT code, 5 runs (75 atoms): 144 to 335 s each on 16 vCPUs (AMD EPYC 9755, Intel Xeon 6975P-C).", "r²SCAN+rVV10 spin–orbit single point in our DFT code (75 atoms): 12 s on one H100.", "r²SCAN+rVV10 spin–orbit single point with a search for a lower electronic state in our DFT code, 5 runs (75 atoms): 21 to 30 s each on one H100."]}